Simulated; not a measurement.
{"fragment": "CCCHCCF", "formula": "C5HF", "face": "θ-CuAl₂(101)", "about": "Part of a network of reactions for the thermal atomic layer deposition of CuAl2 on itself. The slab was cut from the crystal at rev-vdW-DF2's lattice (a = 6.044, c = 4.870 Å), and is 6.3 Å thick, with its lowest 42% of atoms held and Al and Cu outermost. In rev-vdW-DF2 its surface energy is 20% above that of the lowest face that was tried, (001), at chemical potentials midway between those of the film's equilibria with its two neighbouring solids. In rev-vdW-DF2's tests of this slab with Cl, CO and an adatom, a finer k-mesh than the energies' moved an energy of adsorption by up to 0.03 eV (2.5%), a wider cell (where the site was the same) by 0.01 eV (1.1%), and more held layers by 0.11 eV (10.4%), where the percentages are of those energies' mean size. By rev-vdW-DF2's static energies this ending would take up more Al even at the film's Al-poor limit, so a lone fragment here binds to a face that would probably be partly covered. The film is taken to be this form of the crystal, though it may grow in another, or be amorphous.", "method": "Plane-wave PAW DFT. rev-vdW-DF2 made the structures and vibrations, from starts that learned potentials proposed, and r²SCAN+rVV10, optB88-vdW and RPBE are single points on those structures. optB88-vdW is close kin to rev-vdW-DF2, so their agreement shows little, and RPBE has no dispersion, so it binds large fragments too weakly. A star marks what is adsorbed. Each fragment is alone in its cell on a clean face, where a film that grows is crowded and rough. Energies are electronic, with no zero-point energy unless they say so. The slab is Al48Cu24, with its lowest 30 atoms held, in a cell of 1.41 nm² by 22.5 Å, with a dipole correction. Its k-mesh is 2×2 shifted for structures and 3×3 shifted for energies, which are extrapolated from a Gaussian smearing of 0.2 eV. Each energy had a search for lower electronic states. rev-vdW-DF2's also tested for a magnet, and the other methods have spin only where it found one. Free molecules and solids were relaxed in rev-vdW-DF2 too, in cells and meshes of their own, and each method has one cutoff for them and the slab. Atoms count as bonded within 1.22 times the sum of their covalent radii plus 0.1 Å, and hollows of different stacking aren't told apart. Wavenumbers are with the slab held still, so by the reduced mass the stretch of a bond to one of its atoms is too low, by up to about half where that atom is much the lighter.", "search": "The learned potential PET-MAD relaxed 112 starts, which were made by docking it at random sites. It then tried 96 changes to the lowest. Another learned potential relaxed 144 more starts. DFT relaxed 5 of the proposed structures.", "known_errors": ["Against 9 binding energies of H, O and small molecules on Ru, Rh and Ir, derived from measurements, the mean absolute error was 0.33 eV (29% of the mean size) in rev-vdW-DF2, 0.49 (43%) in r²SCAN+rVV10, 0.33 (29%) in optB88-vdW and 0.29 (25%) in RPBE. In rev-vdW-DF2, all of them were too strong. RPBE's error is mostly that of NH₃ and two alkanes, which it binds too weakly or not at all. In rev-vdW-DF2, 7 differences between them of over 0.2 eV (0.61 on average) were 25% off, and 100% had the right sign. So rev-vdW-DF2 missed our pass mark (0.2 eV and 25%, with differences under 50% off and 85% right in sign). Trends between faces are barely tested. No measured case had a halogen, a precursor or a large ligand, or was on Mo or a compound.", "A random 75 early fragments were searched again, about three times as hard and from another seed. In rev-vdW-DF2 that found a state over 0.1 eV lower (3% of a mean formation energy) in 6 of them, by at most 0.8 eV. The larger ones among them had had about 50 to 65 starts on PET-MAD, where later ones have 112."], "first_starts_that_became_something_else_on_PET-MAD": {"CCCHCC* + F*": 41, "cyclo[CCCFCCH]*": 1}, "formation_energy_eV": {"reaction": "5 CH4(g) + HF(g) → CCCHCCF* + 10 H2(g)", "rev-vdW-DF2": 8.7, "r²SCAN+rVV10": 9.49, "optB88-vdW": 8.5, "RPBE": 10.13, "range": "1.63 eV, 18% of their mean size (0.99 eV without RPBE)", "signs": "agree"}, "in_rev-vdW-DF2": {"bonded": "C to 2 Al and 1 Cu; C to 1 Al; C to 1 Al and 1 Cu (×2)", "bonds_to_the_slab_Å": {"C1–Cu(s)": [2.08], "C1–Al(s)": [2.1, 2.1], "C2–Al(s)": [2.24], "C5–Al(s)": [2.05], "C5–Cu(s)": [2.13], "C6–Al(s)": [2.02], "C6–Cu(s)": [2.28]}, "own_bonds_Å": {"C1–C2": 1.3, "C2–C3": 1.36, "C3–H4": 1.09, "C3–C5": 1.46, "C5–C6": 1.39, "C6–F7": 1.38}, "bader_charge_e": -2.76, "bader_charges_e": {"C1": -0.91, "C2": -0.5, "C3": 0.04, "H4": 0.08, "C5": -0.66, "C6": -0.17, "F7": -0.64}, "work_function_eV": {"clean": 4.6, "with_it": 4.71}, "d_band_centre_of_the_bonded_atoms_when_clean_eV": -3.3, "largest_move_of_a_slab_atom_Å": 0.41, "wavenumbers_cm-1": "71 159 175 227 264 275 300 346 405 455 495 570 687 752 946 1020 1090 1266 1363 1751 3038", "poses_and_their_eV_above_it_on_the_structures_mesh": [["C to 2 Al and 1 Cu; C to 1 Al; C to 1 Al and 1 Cu (×2)", 0.0], ["C to 2 Al and 1 Cu; C to 1 Al; C to 1 Al and 1 Cu (×2)", 0.03], ["C to 2 Al and 1 Cu; C to 1 Al and 1 Cu (×2)", 0.2], ["C to 1 Al and 1 Cu (×3); C to 1 Cu; C to 1 Al", 0.2], ["C to 1 Al and 1 Cu (×2); C to 1 Al", 0.33]], "structure_Å": "C1 0.00 0.00 0.92; C2 -0.59 0.99 1.52; C3 -1.32 2.03 2.02; H4 -1.47 2.10 3.10; C5 -2.06 2.92 1.12; C6 -3.28 3.53 1.40; F7 -3.85 3.30 2.64; Al(s) 1.66 0.03 -0.38; Cu(s) -0.20 -1.77 -0.16; Al(s) -1.74 0.23 -0.24; Al(s) -1.19 3.74 -0.55; Cu(s) -3.34 2.06 -0.35; Al(s) -4.31 4.59 0.02"}, "run_times": ["a search for a fragment's poses with the learned potential PET-MAD (79 atoms): 840 s on 16 vCPUs (AMD EPYC).", "relaxations with a learned potential, and not DFT (79 atoms): 24 s on one shared H100.", "rev-vdW-DF2 relaxation of a slab, 6 runs (72 to 79 atoms): 53 to 516 s each on 16 vCPUs (AMD EPYC, Intel Xeon).", "rev-vdW-DF2 single point on a slab, with a search for lower electronic states, 3 runs (72 to 79 atoms): 18 to 403 s each on 16 vCPUs (AMD EPYC, Intel Xeon).", "r²SCAN+rVV10 single point on a slab, with a search for lower electronic states, 2 runs (72 to 79 atoms): 152 to 161 s each on 16 vCPUs (Intel Xeon).", "optB88-vdW single point on a slab, with a search for lower electronic states, 2 runs (72 to 79 atoms): 28 to 131 s each on 16 vCPUs (AMD EPYC, Intel Xeon).", "RPBE single point on a slab, with a search for lower electronic states, 2 runs (72 to 79 atoms): 21 to 148 s each on 16 vCPUs (AMD EPYC, Intel Xeon).", "rev-vdW-DF2 force constants of an adsorbate by finite differences in the DFT code, 2 runs (79 atoms): 351 to 905 s each on 16 vCPUs (AMD EPYC, Intel Xeon)."]}